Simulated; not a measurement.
{"formula": "RuSb2", "space_group": "Pnnm", "property": "relaxed structure and ground state", "method": {"name": "LAK", "program": "VASP 6.6.1", "in_general": "The crystal is relaxed with density functional theory in VASP, a plane-wave PAW code, using LAK, a meta-GGA functional, with spin. DFT starts from a learned potential's guess (PET-MAD or PET-OMat) where that lies near the starting structure, and from the starting structure too where the guess goes far. A few collinear magnetic orders are tried wherever a moment survives, and the relaxation keeps the starting symmetry unless such an order lowers it. All this is at 0 K, for perfectly ordered crystals, without zero-point energy, spin–orbit coupling, a Hubbard U or long-range dispersion forces. VASP gives the energies, forces and stresses, and our own optimiser moves the atoms and the cell, with the stress corrected for the finite cutoff."}, "values": {"volume_Å3_per_atom": 22.69, "density_g_per_cm3": 8.41, "formation_energy_eV_per_atom": -0.248, "band_gap_eV": 0.25, "least_direct_gap_eV": 0.65, "magnetic_order": "none"}, "structure": {"cell": {"a": 6.079, "b": 6.837, "c": 3.275}, "sites": [["Ru", "2a", 0, 0, 0], ["Sb", "4g", 0.1828, 0.3598, 0]], "relaxed_in": "LAK", "starting_structure": "a measured one from the Crystallography Open Database", "before_relaxation": {"space_group": "Pnnm", "cell": {"a": 5.951, "b": 6.674, "c": 3.179}, "sites": [["Ru", "2a", 0, 0, 0], ["Sb", "4g", 0.1812, 0.359, 0]]}}, "measured": ["Measured at an unlisted temperature: a = 5.951 Å, b = 6.674 Å and c = 3.179 Å (Acta Chemica Scandinavica A 31, 253, 1977; COD 9009915). The relaxed volume is 7.8% larger. In the measured cell, the relaxed fractional coordinates put every atom within 0.02 Å of its measured place."], "notes_on_the_results": {"notes": ["Relaxed RuSb₂: space group Pnnm, 6 atoms in the primitive cell, 22.69 Å³ per atom, 8.41 g/cm³", "Neighbours: Ru has 6 Sb (2 at 2.70 and 4 at 2.71 Å) and 2 Ru at 3.28 Å. Sb has 3 Ru (1 at 2.70 and 2 at 2.71 Å) and 1 Sb at 2.94 Å.", "Formation energy: −0.248 eV per atom, from hcp Ru (space group P6_3/mmc) and rhombohedral Sb (space group R-3m).", "Magnetism: no moments survive from a start with parallel spins.", "Band gap (LAK): 0.25 eV, indirect, from the zone-boundary point k = (0.5, 0.5, 0.5) to a point near k = (0, 0, 0.28). The least direct gap is 0.65 eV, at a point near k = (0, 0.3, 0.26). Here k is in the reciprocal axes of the conventional cell."]}, "run_times": {"this_calculation": ["VASP, LAK single point, 3 runs (6 atoms): from 2.9 min (40 k-points, spin-polarised, light settings) to 3.8 min (192 k-points) on 4 vCPUs (AMD EPYC), summing to 10 min.", "The learned potential PET-OMat, finite-difference Hessian to precondition DFT's relaxation (6 atoms): 8 s on 4 vCPUs (AMD EPYC).", "VASP, LAK relaxation (6 atoms, 72 k-points, 4 steps): 6.8 min on 4 vCPUs (AMD EPYC).", "VASP, LAK single point with band energies (6 atoms, 160 k-points, bands at 310 k-points): 9.4 min on 16 vCPUs (AMD EPYC).", "Together these used 3.6 vCPU-hours."]}}